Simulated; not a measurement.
{"formula": "As2Se2S", "space_group": "R3m", "property": "piezoelectric response", "method": {"name": "r²SCAN+rVV10, from the Berry phases and stresses of strained cells, the Born charges and the vibrations at Γ, at 0 K, with the response to a field in r²SCAN", "program": "dft", "known_error": "In our tests of r²SCAN on three crystals like wurtzite, d₃₃ was 2 to 20% from the measured one, and a soft crystal's coefficients, or those whose electrons' and atoms' parts largely cancel, can be much further off."}, "caution": "The crystal's structure or ground state is in some doubt; see the notes after the results.", "values": {"largest_longitudinal_e_C_per_m2": null, "largest_longitudinal_d_pC_per_N": null, "largest_shear_d_pC_per_N": null, "size_of_hydrostatic_d_pC_per_N": null, "largest_longitudinal_g_mV_m_per_N": null, "largest_thickness_coupling_k2_percent": null, "largest_shear_thickness_coupling_k2_percent": null, "largest_clamped_film_e31f_C_per_m2": null, "largest_harvesting_figure_GPa": null, "e_C_per_m2": null, "d_pC_per_N": null}, "structure": {"cell": {"a": 3.719, "c": 27.732}, "sites": [["As", "3a", 0, 0, 0], ["As", "3a", 0, 0, 0.2053], ["Se", "3a", 0, 0, 0.3865], ["Se", "3a", 0, 0, 0.602], ["S", "3a", 0, 0, 0.8248]], "relaxed_in": "r²SCAN+rVV10", "starting_structure": "a calculated one from the Open Quantum Materials Database"}, "ground_state": {"method": "r²SCAN+rVV10", "program": "dft", "energy_above_hull_meV_per_atom": 79, "magnetic_order": "none"}, "notes_on_the_results": {"notes": ["No reliable coefficients were found. A vibration at Γ is imaginary, at 63i cm⁻¹, so in r²SCAN+rVV10 the crystal would distort, unless zero-point motion or heat holds it. The response to a strain is given only at a minimum. That vibration's kinetic energy is 57% As, 28% Se and 15% S. Moving the atoms along the vibration at 63i cm⁻¹ would lower the space group to Cm, or further, depending on how its components are combined.", "The remaining notes are on the crystal's structure and ground state.", "Another structure of this formula, one from our own calculations in space group P1, lies 77 meV per atom below the crystal.", "At its size, the gap in r²SCAN+rVV10 is typically 20 to 40% too narrow, by our tests, and can be under half the real one."]}, "run_times": {"this_property": ["r²SCAN+rVV10 finite-difference Γ-point phonons with their ground state (5 atoms, 338 k-points): 25 s on 16 vCPUs (AMD EPYC).", "r²SCAN DFPT permittivity and Born charges with their ground state (5 atoms, 338 k-points, 1,728-point k-mesh for the density and further k-points of its own for the field's response): 39 s on 16 vCPUs (AMD EPYC).", "Together these used 17 vCPU-minutes."]}}